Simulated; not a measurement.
{"formula": "K2ZrF6", "space_group": "Cmcm", "property": "phonon spectrum", "method": {"name": "harmonic phonons by finite displacements in r²SCAN", "program": "Our DFT code for the forces and phonopy 4.13 for the interpolation, with our own scripts for the force constants and sums", "known_error": "In our tests of r²SCAN, 11 of 136 crystals with a measured structure had an imaginary mode, and in 7 crystals whose lowest mode was at 20i to 73i cm⁻¹, VASP's lay within 9 cm⁻¹ of it."}, "notes": ["The force constants are from frozen waves at 6 distinct wavevectors, on a superlattice that is at least 13 Å across.", "The LO–TO splitting is from Born charges and ε∞ found by perturbation theory in our DFT code with r²SCAN.", "The optical frequencies at Γ are without the shift of the longitudinal modes.", "The zone's boundary is listed only where a wave doubles the cell.", "The dispersion's lines are in the reciprocal axes of the conventional cell, and run from Γ up to the wave that doubles the primitive cell. A point with * is interpolated, which is least sure for the lowest branches, and can make a real mode imaginary. At ζ = 0 the longitudinal modes have their shift for that direction.", "A negative frequency is an imaginary one.", "Wavevectors q are in the reciprocal axes of the conventional cell. After ≡ comes the shortest equivalent one.", "The remaining notes are on the crystal's structure and ground state.", "A measured crystal that otherwise matches it is reported with a distortion to a lower symmetry, which the calculated one lacks.", "The gap of a halide in r²SCAN is typically 25 to 35% too narrow, by our tests."], "caution": "Some of these results are doubtful; see the notes after them.", "structure": {"cell": {"a": 6.569, "b": 11.459, "c": 6.872}, "sites": [["K", "8f", 0, 0.1553, -0.0001], ["Zr", "4c", 0, 0.5521, 0.25], ["F", "8f", 0, 0.3996, 0.0476], ["F", "8g", 0.1905, 0.6995, 0.25], ["F", "8g", 0.2071, 0.9917, 0.25]], "relaxed_in": "r²SCAN", "starting_structure": "a calculated one from the Materials Project"}, "values": {"has_imaginary_modes": true, "most_imaginary_frequency_cm-1": -36, "most_imaginary_at": "Γ", "highest_frequency_cm-1": 565, "optical_frequencies_at_gamma_cm-1": [-36, 70, 80, 87, 92, 99, 111, 117, 119, 126, 133, 134, 135, 150, 151, 156, 158, 170, 172, 182, 185, 191, 195, 203, 235, 239, 242, 252, 295, 299, 302, 306, 308, 321, 332, 349, 361, 368, 370, 371, 375, 378, 390, 422, 443, 444, 448, 451, 454, 522, 542], "highest_longitudinal_frequency_at_gamma_cm-1": 564, "frequencies_at_zone_boundary_cm-1": {"q = (1, 0, 0) ≡ (0, 1, 0)": [25, 50, 52, 61, 69, 77, 87, 97, 102, 110, 110, 122, 124, 124, 126, 127, 150, 152, 153, 156, 169, 172, 185, 194, 194, 194, 202, 228, 242, 244, 248, 289, 294, 302, 307, 308, 322, 335, 356, 366, 370, 370, 373, 376, 380, 401, 439, 447, 448, 461, 462, 507, 524, 543], "q = (0, 0, 1/2)": [43, 43, 57, 57, 66, 66, 72, 72, 120, 120, 124, 124, 132, 132, 138, 138, 156, 156, 159, 159, 161, 161, 182, 182, 208, 208, 233, 233, 234, 234, 284, 284, 296, 296, 307, 307, 326, 326, 362, 362, 364, 364, 371, 371, 412, 412, 438, 438, 447, 447, 473, 473, 540, 540], "q = (1/2, 1/2, 0)": [52, 55, 62, 77, 91, 92, 95, 103, 106, 107, 111, 112, 113, 134, 135, 143, 145, 146, 148, 153, 158, 176, 183, 187, 192, 194, 208, 227, 233, 238, 251, 296, 303, 308, 308, 314, 318, 324, 358, 360, 368, 370, 373, 379, 380, 395, 419, 439, 441, 448, 490, 514, 535, 556], "q = (1, 0, 1/2) ≡ (0, 1, 1/2)": [56, 56, 71, 71, 79, 79, 86, 86, 111, 111, 117, 117, 122, 122, 144, 144, 152, 152, 154, 154, 161, 161, 185, 185, 210, 210, 229, 229, 237, 237, 262, 262, 293, 293, 304, 304, 327, 327, 356, 356, 368, 368, 373, 373, 401, 401, 440, 440, 454, 454, 484, 484, 540, 540], "q = (1/2, 1/2, 1/2)": [68, 68, 74, 74, 87, 87, 107, 107, 116, 116, 120, 120, 133, 133, 136, 136, 139, 139, 152, 152, 157, 157, 181, 181, 213, 213, 228, 228, 234, 234, 250, 250, 303, 303, 309, 309, 328, 328, 349, 349, 366, 366, 376, 376, 405, 405, 421, 421, 453, 453, 516, 516, 534, 534]}, "dispersion_cm-1": {"(ζ, 0, 0)": {"ζ = 0": [-36, 0, 0, 0, 70, 87, 92, 99, 104, 111, 117, 119, 126, 133, 134, 135, 150, 151, 156, 158, 172, 182, 185, 191, 195, 195, 203, 235, 239, 242, 252, 299, 301, 306, 307, 314, 321, 332, 349, 361, 368, 370, 371, 375, 378, 390, 422, 443, 444, 448, 454, 522, 542, 564], "ζ = 1/2*": [51, 56, 57, 81, 88, 92, 94, 103, 106, 106, 112, 123, 123, 127, 130, 135, 142, 145, 149, 151, 162, 184, 184, 185, 192, 193, 208, 227, 230, 238, 251, 298, 303, 305, 312, 313, 316, 320, 353, 362, 367, 369, 377, 378, 379, 398, 418, 441, 446, 446, 490, 513, 535, 555], "ζ = 1": [25, 50, 52, 61, 69, 77, 87, 97, 102, 110, 110, 122, 124, 124, 126, 127, 150, 152, 153, 156, 169, 172, 185, 194, 194, 194, 202, 228, 242, 244, 248, 289, 294, 302, 307, 308, 322, 335, 356, 366, 370, 370, 373, 376, 380, 401, 439, 447, 448, 461, 462, 507, 524, 543]}, "(0, ζ, 0)": {"ζ = 0": [-36, 0, 0, 0, 70, 80, 87, 92, 99, 111, 117, 119, 126, 133, 134, 150, 151, 156, 158, 158, 170, 172, 185, 191, 195, 195, 203, 235, 242, 248, 252, 295, 299, 302, 306, 307, 321, 338, 349, 361, 368, 370, 371, 376, 378, 422, 426, 443, 444, 451, 454, 515, 522, 543], "ζ = 1/2*": [-22, 32, 32, 60, 67, 76, 90, 91, 97, 110, 114, 116, 116, 129, 140, 144, 150, 153, 155, 161, 164, 172, 187, 189, 194, 196, 203, 232, 242, 248, 248, 292, 297, 301, 305, 308, 323, 336, 360, 364, 365, 368, 370, 374, 379, 411, 440, 441, 446, 456, 458, 511, 524, 543], "ζ = 1": [25, 50, 52, 61, 69, 77, 87, 97, 102, 110, 110, 122, 124, 124, 126, 127, 150, 152, 153, 156, 169, 172, 185, 194, 194, 194, 202, 228, 242, 244, 248, 289, 294, 302, 307, 308, 322, 335, 356, 366, 370, 370, 373, 376, 380, 401, 439, 447, 448, 461, 462, 507, 524, 543]}, "(0, 0, ζ)": {"ζ = 0": [-36, 0, 0, 0, 70, 80, 87, 93, 99, 111, 117, 119, 128, 133, 134, 135, 151, 156, 158, 170, 172, 172, 182, 185, 191, 203, 235, 239, 241, 242, 252, 295, 299, 302, 307, 321, 324, 332, 349, 361, 368, 371, 375, 378, 390, 422, 443, 444, 448, 451, 454, 490, 522, 542], "ζ = 1/4*": [-18, 28, 34, 60, 62, 76, 82, 92, 97, 109, 114, 130, 131, 135, 141, 143, 147, 157, 157, 162, 167, 167, 170, 194, 197, 206, 233, 234, 237, 245, 260, 296, 298, 304, 308, 313, 324, 329, 353, 362, 363, 367, 372, 376, 402, 419, 437, 444, 448, 450, 461, 484, 530, 542], "ζ = 1/2": [43, 43, 57, 57, 66, 66, 72, 72, 120, 120, 124, 124, 132, 132, 138, 138, 156, 156, 159, 159, 161, 161, 182, 182, 208, 208, 233, 233, 234, 234, 284, 284, 296, 296, 307, 307, 326, 326, 362, 362, 364, 364, 371, 371, 412, 412, 438, 438, 447, 447, 473, 473, 540, 540]}}, "density_of_states": {"bin_width_cm-1": 40, "percent_of_modes": [1, 8, 12, 16, 9, 9, 3, 9, 7, 9, 5, 5, 3, 4, 0], "percent_imaginary": 0.1}, "mean_frequency_cm-1": null, "zero_point_energy_meV_per_atom": null, "vibrational_entropy_J_per_K_mol_atoms": null, "isochoric_heat_capacity_J_per_K_mol_atoms": null}, "ground_state": {"method": "r²SCAN", "program": "our DFT code", "energy_above_hull_meV_per_atom": 0, "magnetic_order": "none"}, "notes_on_the_results": {"notes": ["There are imaginary modes at 1 of the 6 wavevectors that were calculated. The lowest calculated mode is 36i cm⁻¹ at Γ. It has 81% of its kinetic energy on F and 19% on K. F moves furthest. So the crystal would distort at 0 K, unless zero-point motion prevents it. Heat can make such a structure stable, which harmonic phonons can't show.", "The sums over the modes don't count as values, since they need every mode to be real. With every imaginary mode, which is 0.1% of all, taken as a real one of the same size, the sums over the zone give a mean frequency of 248 cm⁻¹, a zero-point energy of 46.2 meV per atom, and at 298 K an entropy of 26.9 and a heat capacity of 21.6 J/(K·mol of atoms). The lowest gap in the spectrum runs from 338 to 345 cm⁻¹."]}, "run_times": {"this_property": ["Our DFT code, r²SCAN single point, 19 runs (18 atoms, 48 k-points): 16 to 27 s each on 4 vCPUs (AMD EPYC), summing to 7.1 min.", "Our DFT code, r²SCAN single point, 55 runs (36 atoms, 24 k-points): 10 to 17 s each on 16 vCPUs (AMD EPYC), summing to 12 min.", "Our DFT code, r²SCAN DFPT permittivity and Born charges with their ground state (18 atoms, 36 k-points, further k-points of its own for the field's response): 10 s on 16 vCPUs (AMD EPYC).", "phonopy, phonon spectrum and thermal properties from given force constants (18 atoms): 6 s on 4 vCPUs (AMD EPYC).", "phonopy, phonon density of states from given force constants (18 atoms): 4 s on 4 vCPUs (AMD EPYC).", "phonopy, phonon dispersion from given force constants (18 atoms): 2 s on 4 vCPUs (AMD EPYC).", "Together these used 3.7 vCPU-hours."]}}